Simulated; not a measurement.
{"title": "the first reaction of I₂ near the Ge–Ge back bond of (*Ge)GeI₃, on Ge(111), with one H on each top Ge atom (after 2 HI)", "sort": "an etchant's first reaction at a bond", "process": "chemical etching, by neutral molecules or atoms in a vacuum, with no ions, light or solvent", "equation": "the surface + I₂(g) → I (on its neighbour I72) + I (on the site's own Ge46), with the surface's Ge46–I72 parted", "notation": "A star marks an atom that is bound to the rest of the solid, a dot a dangling bond, and (g) one molecule or atom in the gas.", "surface": "Ge(111), with one H on each top Ge atom. On the reacting Ge atom, I took the place of H. The surface had already been through (*Ge)₃GeI + HI(g) → (*Ge)₂GeI₂ + *GeH. Then came (*Ge)₂GeI₂ + HI(g) → (*Ge)GeI₃ + *GeH. Each earlier step gave the lowest such product that a search found, whatever its barrier.", "molecules": ["I₂, iodine"], "method": {"slab": "The slab was cut from the bulk crystal, with 3 bilayers and an H-capped back. The lowest bilayer and its H are held. For this record DFT relaxed all but the 27 held atoms of the slab's 76 (Ge₅₄H₁₉I₃), in a periodic cell of 12.00 by 12.00 Å at 120° (1.25 nm²) that is 32.5 Å high.", "dft": "Plane-wave PAW DFT, with a cutoff of 510 eV (around which the plane waves fade out), a 2×2 mesh of k-points shifted from Γ by 0.5 and 0.5 of a step, Gaussian smearing of 0.01 eV and a dipole correction. Each gas is one molecule in a box, at the same cutoff. Structures were converged on r²SCAN+rVV10's own forces, to 0.03 eV/Å unless a doubt says otherwise, by our optimiser, in which a learned potential only chooses the next point. Each energy is then a single point with a search for lower electronic states, magnetic ones included. The values in HSE06-D3(BJ), rev-vdW-DF2 and RPBE are such single points on r²SCAN+rVV10's structures, and not those methods' own minima or saddles. RPBE has no dispersion term, so can put a state that dispersion binds, as it does a large adsorbed molecule, far too high.", "search": "Paths were searched with the potential PET-MAD (PET-MAD-S 1.6, learned from r²SCAN without spin), with D3(BJ) added. From 3 choices of reacting atoms it relaxed 80 poses with the bonds half made, tried to climb from 16 of them to saddles, and drove the bonds from 26 other starts, and found 1 path. The choices were of these sorts: end on; side on. 2 of the lowest paths were then tried in DFT. The record gives one that runs downhill from the gas if there is one, and otherwise the lowest, preferring those without side reactions. Each saddle has a negative curvature in DFT, and was followed down on both sides. A lower path, or another reaction altogether, may exist. Any barrier between the gas and the path's start wasn't searched for in DFT. Beside those counts, a second search from 40 new starts, with another learned potential, offered DFT two further paths. The path that is given came from it. Paths that begin after some other reaction were refused. That was so for 16 of the first search's tries, so another reaction may come first. DFT also relaxed an adsorbed form that an earlier search had met on this surface, for this step or another. That gave the adsorbed complex, in which the gas lies 5.0 Å from the nearest of the surface's reacting atoms.", "clusters": "A value “on a cluster” is the slab's in HSE06-D3(BJ), plus the named method's less HSE06-D3(BJ)'s on H9Ge5I5, which is cut from each structure around the reacting atoms, with H on its 7 cut bonds. A gas is its own cluster. Those runs are the DFT code's, all-electron and scalar-relativistic, with the functionals in x2c-TZVPPall with added diffuse functions, and with no counterpoise correction. Whatever the cluster leaves out, such as most of a molecule's binding by dispersion, stays the hybrid's. As a test of the cut, the change from r²SCAN+rVV10 to HSE06-D3(BJ) in the barrier differs by 0.05 eV between cluster and slab, or 5% of that value.", "zero_point_terms": "They are harmonic, from the vibrations of 12 atoms at and around the reacting bonds, with all the others held.", "warnings": "The optimiser's points go through the program's interface for dynamics, which can warn of a trajectory's energy whenever the search jumps to an unrelated structure. A real change of electronic state at a given structure shows against its single point, and is then listed as a doubt."}, "known_errors": ["Where 17 saddles from the same search were set against experiments, mostly for small molecules on silicon and metals, r²SCAN+rVV10's energy from the gas was off by 0.38 eV on average (70% of their mean size), and too low in 16. Against seven measured activation energies of eliminations from silanes, halodisilanes and germanes in the gas, r²SCAN+rVV10 with zero-point terms was off by 0.18 eV on average (8%), and missed our mark on the changes between like reactions (0.28 eV off, or about 100% of their mean size). On those molecules ωB97M-V (7%) and CCSD(T) (5%) met our marks. The highest step of one atom's removal didn't predict the measured activation energies of eight whole etches of Si and SiO₂, and missed our mark. Three of those, all by halogens or their atoms, had a stage for which no path to a stable product was found, and the other five were off by 0.8 eV on average (about 80%).", "In a random 44 steps with a whole barrier, a harder search from another seed moved that by a mean 0.04 eV (3%), and lowered no highest saddle by over 0.05 eV, but in two it found only a barrier 0.3 or 0.5 eV (5 or 48%) higher. Of eight with a partial or stray path, it lowered one by 1.05 eV (75% of those barriers' mean). Of 11 with no barrier, it gave a saddle in one. ", "Energies are electronic ones, extrapolated to no smearing, with no zero-point, thermal or entropy terms and no spin–orbit coupling. They hold for this slab and coverage, and the slab's size wasn't varied for this case.", "A surface that earlier steps prepared may not be in its lowest form. ", "Only this bond was searched, so the etchant may react more easily at another. "], "doubts": ["Some of these results are doubtful; see the notes after them."], "reacting_bonds": {"mechanism_searched": "A search for the cleavage of just this bond found no path from the whole etchant and surface. So this one asked only for one I–I bond's parting beside it, and the equation tells what followed.", "how_the_search_began": "side on", "bonds_to_break": ["I77–I78"], "pairs_that_the_search_drew_together": ["Ge46–I77", "Ge39–I78"], "bonds_free_to_break_or_stay": ["Ge46–Ge39"]}, "outcome": "One saddle was found on the path.", "values": [{"quantity": "barrier", "definition": "The energy of the saddle less that of the adsorbed complex. The path itself starts 0.08 eV above the latter, and no barrier between those two was calculated.", "eV": {"r²SCAN+rVV10": 0.91, "HSE06-D3(BJ)": 1.04, "rev-vdW-DF2": 0.66, "RPBE": 0.43, "ωB97M-V on a cluster": 1.22}, "agreement": "The slab's 3 methods with dispersion span 0.38 eV, or 42% of r²SCAN+rVV10's value.", "zero_point_term_to_add_eV": {"r²SCAN+rVV10": -0.02}}, {"quantity": "saddle's energy from the gas", "definition": "The energy of the saddle less that of the reactants apart. It's negative where the saddle lies below the gas's level.", "eV": {"r²SCAN+rVV10": 0.25, "HSE06-D3(BJ)": 0.21, "rev-vdW-DF2": -0.04, "RPBE": 0.44, "ωB97M-V on a cluster": 0.6}, "agreement": "The slab's 3 methods with dispersion disagree on the sign, and span 0.29 eV, or 116% of r²SCAN+rVV10's value. RPBE, without dispersion, has the same sign as r²SCAN+rVV10.", "zero_point_term_to_add_eV": {"r²SCAN+rVV10": -0.02}}, {"quantity": "reverse barrier", "definition": "The energy of the saddle less that of the path's end.", "eV": {"r²SCAN+rVV10": 0.87, "HSE06-D3(BJ)": 1.0, "rev-vdW-DF2": 0.64, "RPBE": 0.45, "ωB97M-V on a cluster": null}, "agreement": "The slab's 3 methods with dispersion span 0.36 eV, or 41% of r²SCAN+rVV10's value.", "zero_point_term_to_add_eV": {"r²SCAN+rVV10": -0.03}}, {"quantity": "adsorption energy", "definition": "The energy of the adsorbed complex less that of the reactants apart. It's negative where the gas binds, before it reacts. Only places near the reacting sites were searched.", "eV": {"r²SCAN+rVV10": -0.66, "HSE06-D3(BJ)": -0.83, "rev-vdW-DF2": -0.7, "RPBE": 0.02, "ωB97M-V on a cluster": -0.62}, "agreement": "The slab's 3 methods with dispersion agree on the sign, and span 0.17 eV, or 26% of r²SCAN+rVV10's value.", "zero_point_term_to_add_eV": {"r²SCAN+rVV10": 0.0}}, {"quantity": "reaction energy", "definition": "The energy of the path's end less that of the reactants apart. It's negative where the step releases energy. The product is the minimum in which this path ends, and may not be the lowest.", "eV": {"r²SCAN+rVV10": -0.62, "HSE06-D3(BJ)": -0.79, "rev-vdW-DF2": -0.68, "RPBE": 0.0, "ωB97M-V on a cluster": null}, "agreement": "The slab's 3 methods with dispersion agree on the sign, and span 0.17 eV, or 27% of r²SCAN+rVV10's value.", "zero_point_term_to_add_eV": {"r²SCAN+rVV10": 0.0}}], "rate_constants": {"about": "log₁₀ of rates in s⁻¹ over one saddle at one site, by harmonic transition-state theory. Each takes its method's energies, and r²SCAN+rVV10's quantum vibrations of the atoms that the zero-point terms cover, with those under 50 cm⁻¹ raised to that. The spread is that of the methods with dispersion. It isn't the whole error, since tunnelling, other paths, anharmonic motion and the other atoms' entropy are left out. None is given where a barrier is too low for the theory, or from a molecule that the method binds by under 3kT. They haven't been checked against measurements, and aren't rates of growth or etching.", "tables": [{"of": "From the gas over the saddle. It's for a free site and an ideal gas at 1 Torr, and holds while adsorbed molecules mostly desorb again. None is given where they would mostly fill the site.", "rates": [{"celsius": 25, "log10_per_second": {"r²SCAN+rVV10": -2.4, "HSE06-D3(BJ)": null, "rev-vdW-DF2": null, "RPBE": -5.6, "ωB97M-V on a cluster": -8.2}}, {"celsius": 250, "log10_per_second": {"r²SCAN+rVV10": -0.2, "HSE06-D3(BJ)": 0.2, "rev-vdW-DF2": 2.6, "RPBE": -2.1, "ωB97M-V on a cluster": -3.6}, "spread_in_decades": 6.2}, {"celsius": 600, "log10_per_second": {"r²SCAN+rVV10": 1.1, "HSE06-D3(BJ)": 1.3, "rev-vdW-DF2": 2.7, "RPBE": -0.1, "ωB97M-V on a cluster": -0.9}, "spread_in_decades": 3.6}]}, {"of": "From the adsorbed complex over the saddle. The molecule can desorb instead, so this doesn't rank gases by how readily they react.", "rates": [{"celsius": 25, "log10_per_second": {"r²SCAN+rVV10": -2.3, "HSE06-D3(BJ)": -4.4, "rev-vdW-DF2": 1.9, "RPBE": null, "ωB97M-V on a cluster": -7.5}, "spread_in_decades": 9.4}, {"celsius": 250, "log10_per_second": {"r²SCAN+rVV10": 4.3, "HSE06-D3(BJ)": 3.1, "rev-vdW-DF2": 6.7, "RPBE": null, "ωB97M-V on a cluster": 1.3}, "spread_in_decades": 5.4}, {"celsius": 600, "log10_per_second": {"r²SCAN+rVV10": 7.8, "HSE06-D3(BJ)": 7.1, "rev-vdW-DF2": 9.2, "RPBE": null, "ωB97M-V on a cluster": 6.0}, "spread_in_decades": 3.2}]}, {"of": "Backwards from the path's end over the saddle.", "rates": [{"celsius": 25, "log10_per_second": {"r²SCAN+rVV10": -1.6, "HSE06-D3(BJ)": -3.7, "rev-vdW-DF2": 2.4, "RPBE": 5.6}, "spread_in_decades": 6.1}, {"celsius": 250, "log10_per_second": {"r²SCAN+rVV10": 4.7, "HSE06-D3(BJ)": 3.5, "rev-vdW-DF2": 7.0, "RPBE": 8.8}, "spread_in_decades": 3.5}, {"celsius": 600, "log10_per_second": {"r²SCAN+rVV10": 8.1, "HSE06-D3(BJ)": 7.3, "rev-vdW-DF2": 9.4, "RPBE": 10.5}, "spread_in_decades": 2.1}]}]}, "notes": ["ωB97M-V on a cluster gave no energy for the path's end. Its cluster would reach round the periodic cell."], "states": {"about": "All of these are r²SCAN+rVV10's, unless a key names another method. An atom's number is its place in the cell, and a bonded neighbour is any atom within about 1.3 times the sum of the covalent radii, which at a saddle can be a mere contact. Energies count from the surface before the step, with any arriving gas far away. An imaginary wavenumber is from DFT's curvature along a direction that the optimiser's model gave, so its size is a lower limit. Stiff vibrations are the harmonic ones above 1300 cm⁻¹, of the atoms around the reacting bonds alone. Bader's charges are left out where their basins were doubtful, and on a slab with covalent bonds between like atoms, where their signs can mislead. Löwdin's are on another scale, and are too positive by the electrons that their orbitals miss, as their mean shows. A slab's gap and edges are those of the whole thin slab at its k-points, surface states and underside included, so they aren't the material's own. Those points omit Γ, so they can overstate even the slab's gap, and serve only to compare states. Where a molecule has no bound empty level, its LUMO is a state of its box. The dipole is the whole cell's, and is positive where its positive end is on top.", "in_order": [{"state": "the surface before the step", "is": "a minimum", "lengths_Å": {"Ge46–Ge39": 2.65}, "stiff_vibrations_per_cm": [2080, 2084], "bonded_neighbours_Å": {"Ge39": "Ge48 2.45, Ge54 2.45, Ge30 2.60, Ge46 2.65", "Ge46": "I73 2.56, I75 2.56, I72 2.60, Ge39 2.65"}, "loewdin_charges_e": {"Ge39": 0.05, "Ge46": 0.25, "mean of all atoms": 0.03}, "gap_eV": {"r²SCAN+rVV10": 0.75, "HSE06-D3(BJ)": 1.11}, "band_edges_from_the_vacuum_eV": {"r²SCAN+rVV10": {"highest_filled": -5.37, "lowest_empty": -4.63}, "HSE06-D3(BJ)": {"highest_filled": -5.55, "lowest_empty": -4.44}}, "dipole_e_Å": -0.44}, {"state": "the arriving gas", "is": "a molecule of I₂", "lengths_Å": {"I77–I78": 2.67}, "bonded_neighbours_Å": {"I77": "I78 2.67", "I78": "I77 2.67"}, "loewdin_charges_e": {"I77": 0.04, "I78": 0.04, "mean of all atoms": 0.04}, "homo_lumo_gap_eV": {"r²SCAN+rVV10": 2.19, "HSE06-D3(BJ)": 2.99}}, {"state": "the adsorbed complex", "is": "a minimum off the path, the lowest that was found with the gas whole, which may lie at another site", "energy_eV": -0.66, "lengths_Å": {"I77–I78": 2.75, "I77–I72": 3.4, "I78–I73": 3.61}, "stiff_vibrations_per_cm": [2073, 2119], "bonded_neighbours_Å": {"I72": "Ge46 2.63", "I73": "Ge46 2.62", "I77": "I78 2.75", "I78": "I77 2.75"}, "loewdin_charges_e": {"I72": -0.05, "I73": -0.08, "I77": -0.02, "I78": -0.05, "mean of all atoms": 0.03}, "gap_eV": {"r²SCAN+rVV10": 0.54, "HSE06-D3(BJ)": 0.86}, "dipole_e_Å": -0.63}, {"state": "the path's start", "is": "a minimum", "energy_eV": -0.58, "lengths_Å": {"I77–I78": 2.74, "Ge46–I77": 5.13, "Ge39–I78": 8.14, "Ge46–Ge39": 2.72}, "other_bonds_since_the_reactants": "I72–I77 formed"}, {"state": "the saddle", "is": "a saddle", "energy_eV": 0.25, "lengths_Å": {"I77–I78": 3.0, "Ge46–I77": 5.89, "Ge39–I78": 6.0, "Ge46–Ge39": 3.64}, "imaginary_wavenumber_per_cm": 96, "stiff_vibrations_per_cm": [2073, 2089], "bonded_neighbours_Å": {"Ge39": "Ge48 2.42, Ge54 2.42, Ge30 2.46", "Ge46": "I75 2.58, I73 2.60", "I77": "I72 2.98, I78 3.00", "I78": "I77 3.00"}, "loewdin_charges_e": {"Ge39": 0.16, "Ge46": 0.14, "I77": -0.01, "I78": -0.23, "mean of all atoms": 0.03}, "gap_eV": {"r²SCAN+rVV10": 0.41, "HSE06-D3(BJ)": 0.68}, "dipole_e_Å": -1.14, "other_bonds_since_the_reactants": "I72–I77 formed, and Ge46–I72 parted"}, {"state": "the path's end", "is": "a minimum", "energy_eV": -0.62, "lengths_Å": {"I77–I78": 4.08, "Ge46–I77": 6.2, "Ge39–I78": 4.91, "Ge46–Ge39": 2.83}, "stiff_vibrations_per_cm": [2097, 2101], "bonded_neighbours_Å": {"Ge39": "Ge54 2.43, Ge48 2.43, Ge30 2.59, Ge46 2.83", "Ge46": "I75 2.58, I78 2.59, I73 2.66, Ge39 2.83", "I77": "I72 2.76", "I78": "Ge46 2.59"}, "loewdin_charges_e": {"Ge39": 0.07, "Ge46": 0.21, "I77": -0.11, "I78": -0.07, "mean of all atoms": 0.03}, "gap_eV": {"r²SCAN+rVV10": 0.56, "HSE06-D3(BJ)": 0.88}, "dipole_e_Å": -0.61, "other_bonds_since_the_reactants": "Ge46–I78, I72–I73 and I72–I77 formed, and Ge46–I72 parted"}]}, "structures": {"about": "Positions in Å of the reacting groups and the atoms that hold them, with the vacuum along +z. The minima and saddles are r²SCAN+rVV10's. The slab is periodic in its plane, so two bonded atoms may be printed a cell apart.", "the path's start": "Ge30 4.00 4.69 11.77; Ge39 4.01 4.40 14.33; Ge46 4.01 5.47 16.82; Ge48 6.15 3.36 14.82; Ge54 1.87 3.34 14.89; I72 4.26 3.27 18.31; I73 1.87 6.33 17.94; I75 5.73 7.08 17.84; I77 1.29 12.41 18.70; I78 3.75 11.19 18.85", "the saddle": "Ge30 3.99 4.64 11.67; Ge39 3.99 4.32 14.11; Ge46 3.52 5.29 17.58; Ge48 6.10 3.45 14.92; Ge54 1.89 3.38 14.87; I72 4.12 2.21 18.33; I73 1.58 4.70 19.22; I75 5.55 6.19 18.91; I77 0.24 10.50 18.27; I78 2.46 8.48 18.15", "the path's end": "Ge30 4.00 4.69 11.79; Ge39 4.00 4.42 14.36; Ge46 4.06 5.75 16.86; Ge48 6.11 3.32 14.90; Ge54 1.90 3.29 14.85; I72 4.30 1.83 18.71; I73 2.53 4.54 18.66; I75 6.32 5.59 18.10; I77 -0.07 10.00 18.69; I78 3.37 8.17 17.48"}, "notes_on_the_results": {"doubts": ["By the path's end, Ge46–I72 parted too. The search didn't ask for that, and the energies include it."]}, "run_times": ["r²SCAN+rVV10 relaxation, with the learned potential PET-MAD choosing the steps, 19 runs (72 to 78 atoms): 49 to 451 s each on 16 vCPUs (AMD EPYC, AMD EPYC 9755, Intel Xeon, Intel Xeon 6975P-C).", "r²SCAN+rVV10 single point, with a search for lower electronic states, 22 runs (72 to 78 atoms): 97 to 683 s each on 16 vCPUs (AMD EPYC, AMD EPYC 9755, Intel Xeon, Intel Xeon 6975P-C, Intel Xeon Platinum 8488C).", "search for the lowest product with the learned potential PET-MAD and D3(BJ), 3 runs (74 to 78 atoms): 113 to 202 s each on 16 vCPUs (AMD EPYC, Intel Xeon).", "r²SCAN+rVV10 relaxation of a molecule in the DFT code, with the learned potential PET-MAD choosing the steps, 4 runs (2 to 5 atoms): 13 to 68 s each on 8 vCPUs (AMD EPYC, AMD EPYC 9755, Intel Xeon).", "r²SCAN+rVV10 single point of a molecule in the DFT code, with a search for lower electronic states, 4 runs (2 to 5 atoms): 11 to 75 s each on 8 vCPUs (AMD EPYC, Intel Xeon).", "relaxations with the learned potential PET-MAD and D3(BJ) (76 atoms): 192 s on 8 vCPUs (AMD EPYC).", "search for the step's paths with the learned potential PET-MAD and D3(BJ), 2 runs (78 atoms): 4,070 to 5,665 s each on 16 vCPUs (AMD EPYC).", "starts for a second search with the learned potential PET-MAD and D3(BJ), 2 runs (78 atoms): 217 to 236 s each on 8 vCPUs (AMD EPYC, Intel Xeon).", "searches for saddles and their ends with a learned potential, and not DFT, 2 runs (78 atoms): 25 to 110 s each on one shared H100.", "single points on a second search's paths with the learned potential PET-MAD and D3(BJ), 2 runs (78 atoms): 41 to 61 s each on 4 vCPUs (AMD EPYC, Intel Xeon).", "r²SCAN+rVV10 search for saddles and their ends in the DFT code, with the learned potential PET-MAD choosing the steps, 2 runs (78 atoms): 1,334 to 22,009 s each on 16 vCPUs (AMD EPYC 9755, Intel Xeon).", "first guesses at the step's saddles with the learned potential PET-MAD and D3(BJ) (78 atoms): 283 s on 16 vCPUs (AMD EPYC).", "relaxations with a learned potential, and not DFT (73 atoms): 23 s on one shared H100.", "checks of the proposed structures with the learned potential PET-MAD and D3(BJ) (78 atoms): 35 s on 8 vCPUs (AMD EPYC).", "rev-vdW-DF2 single point of a molecule in the DFT code, with a search for lower electronic states, 2 runs (2 to 5 atoms): 9 to 21 s each on 8 vCPUs (AMD EPYC, AMD EPYC 9755).", "RPBE single point of a molecule in the DFT code, with a search for lower electronic states, 2 runs (2 to 5 atoms): 6 to 13 s each on 8 vCPUs (AMD EPYC, AMD EPYC 9755).", "HSE06-D3(BJ) single point of a molecule in the DFT code, with a search for lower electronic states, 2 runs (2 to 5 atoms): 19 to 60 s each on 8 vCPUs (AMD EPYC 9755).", "rev-vdW-DF2 single point, with a search for lower electronic states, 4 runs (73 to 78 atoms): 128 to 416 s each on 16 vCPUs (AMD EPYC, AMD EPYC 9755, Intel Xeon).", "RPBE single point, with a search for lower electronic states, 4 runs (73 to 78 atoms): 118 to 303 s each on 16 vCPUs (AMD EPYC, Intel Xeon, Intel Xeon Platinum 8488C).", "HSE06-D3(BJ) single point, with a search for lower electronic states, 4 runs (73 to 78 atoms): 22 to 25 s each on one H100.", "r²SCAN+rVV10 force constants by finite differences in the DFT code, 7 runs (73 to 78 atoms): 482 to 1,862 s each on 16 vCPUs (AMD EPYC, AMD EPYC 9755, Intel Xeon 6975P-C).", "r²SCAN+rVV10 force constants by finite differences in the DFT code, 2 runs (2 to 5 atoms): 20 to 137 s each on 8 vCPUs (AMD EPYC, AMD EPYC 9755).", "rev-vdW-DF2 single points on 3 structures in the DFT code, with a search for lower electronic states (78 atoms): 773 s on 16 vCPUs (Intel Xeon 6975P-C).", "RPBE single points on 3 structures in the DFT code, with a search for lower electronic states (78 atoms): 727 s on 16 vCPUs (AMD EPYC 9755).", "HSE06-D3(BJ) single points on 3 structures in the DFT code, with a search for lower electronic states (78 atoms): 79 s on one H100.", "single points of a molecule or a capped cluster in HSE06-D3(BJ), ωB97M-V, r²SCAN+rVV10, in a triple-zeta basis, in the DFT code, 2 runs (2 to 17 atoms): 4 to 42 s each on 8 vCPUs (AMD EPYC, AMD EPYC 9755).", "single points of a molecule or a capped cluster in HSE06-D3(BJ), ωB97M-V, r²SCAN+rVV10, in a triple-zeta basis, in the DFT code, 2 runs (19 atoms): 40 to 54 s each on 16 vCPUs (Intel Xeon 6975P-C).", "search for open lines to the bond with the learned potential PET-MAD and D3(BJ) (78 atoms): 202 s on 16 vCPUs (AMD EPYC)."]}